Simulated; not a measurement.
{"formula": "MnPd2Sn4", "space_group": "R-3m", "property": "Bader charges", "method": {"name": "r²SCAN, with Bader's analysis of the density", "program": "our DFT code", "known_error": "In our tests on over 100 crystals, our DFT code's and VASP's mean charges of an element differed by 0.01 e in the median, and by about 0.3 e at most, in perchlorates, where our DFT code's match a calculation with all the electrons."}, "notes": ["Sites are numbered by element in the order of the structure's list, and are given only where an element's atoms differ by 0.05 e or more.", "A Bader charge is not an oxidation state: in a salt it's usually smaller, and in an alloy it also counts how the atoms share the space.", "Our own script averages the atoms' charges, and gives any maximum of the density on a bond between two like atoms of a non-metal or metalloid to those atoms.", "Electrons between the atoms, as in an electride, count as an atom's unless the density has a maximum there.", "The values leave out spin–orbit coupling.", "The remaining notes are on the crystal's structure and ground state.", "r²SCAN puts grey tin, the reference for Sn, about 0.1 eV per atom too far below white tin, the metal (against the real difference in Mehl et al., arXiv:2010.07168). So a metal's formation energy can be about 0.1 eV too high for each Sn atom, as our fit to measured intermetallics also finds, with a wide scatter. That changes its energy above the hull only where elemental Sn is a competing phase.", "r²SCAN can give a metal moments that are too large, or that the real one lacks, and can choose the wrong order."], "values": {"mean_charges_e": {"Mn": 0.61, "Pd": -0.87, "Sn": 0.29}, "charges_of_unlike_sites_e": {"Sn1": 0.45, "Sn2": 0.12}, "mean_basin_volumes_Å3": {"Mn": 14.7, "Pd": 20.8, "Sn": 23.8}}, "structure": {"cell": {"a": 4.356, "c": 27.633}, "sites": [["Mn", "3a", 0, 0, 0], ["Pd", "6c", 0, 0, 0.0962], ["Sn", "6c", 0, 0, 0.2005], ["Sn", "6c", 0, 0, 0.3846]], "relaxed_in": "r²SCAN", "starting_structure": "a calculated one from the Alexandria database"}, "ground_state": {"method": "r²SCAN", "program": "our DFT code", "energy_above_hull_meV_per_atom": 12, "magnetic_order": "antiferromagnetic"}, "run_times": {"this_property": ["Our DFT code, r²SCAN single point with Bader charges (14 atoms, 361 k-points, spin-polarised): 29 s on 16 vCPUs (AMD EPYC)."]}}